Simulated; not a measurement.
{"formula": "KOsH2Cl8", "space_group": "P-1", "property": "magnetic ground state among collinear orders", "method": {"name": "r²SCAN+rVV10", "program": "dft", "known_error": "On insulators without a U in our tests, it told rightly whether a magnet has a net moment or is an antiferromagnet in 124 of 135, missed measured ordered moments by 0.4 μB on average, and gave an order to 9 of 22 that really have none. Its competing phases and elements may have used any of our builds. Put on one zero, their energies agreed within 0.13 meV per atom in nine of ten, but about one magnetic run in fifty ended in another state."}, "notes": ["The moments are spins alone, and a site's is that within a sphere whose radius is about 0.4 of its atom's shortest bond. That holds only a third to three quarters of a 4d or 5d ion's spin.", "A label such as Cl2 counts that element's sites, in the structure's order.", "The values with spin–orbit coupling rest on a further run, with no atom moved and the spins started along c. All the others leave it out.", "Without a U, the gap in r²SCAN+rVV10 of a compound with moments on an open d shell can be several times too narrow.", "With spin–orbit coupling a gap in r²SCAN+rVV10 is usually too narrow, so it needn't be nearer the real one than the gap without.", "The magnetic orders were compared without spin–orbit coupling, which is strong on Os, and can change which is lowest."], "caution": "Some of these results are doubtful; see the notes after them.", "values": {"magnetic_order": "antiferromagnetic", "kind_of_order_is_decided_in_this_method": true, "net_moment_μB_per_formula_unit": 0.0, "site_moments_μB": {"Os": [1.6, -1.6], "Cl2": [0.12, -0.12], "Cl3": [0.1, -0.1], "Cl4": [0.06, -0.06]}, "with_spin_orbit": {"sizes_of_spin_moments_μB": {"Os": 1.54}}, "without_it_on_the_same_k_points": {"sizes_of_spin_moments_μB": {"Os": 1.6}}, "list_of_orders": [{"order": "the ground state's order (spins opposed in all of the Os–Os pairs at 6.22 Å, all at 6.36 Å and all at 7.16 Å)", "energy_meV_per_magnetic_atom": -15.9}, {"order": "spins opposed in all of the Os–Os pairs at 6.22 Å, all at 6.36 Å and none at 7.16 Å", "energy_meV_per_magnetic_atom": -13.4}, {"order": "spins opposed in all of the Os–Os pairs at 6.22 Å, none at 6.36 Å and all at 7.16 Å", "energy_meV_per_magnetic_atom": -11.7}, {"order": "spins opposed in all of the Os–Os pairs at 6.22 Å, none at 6.36 Å and none at 7.16 Å", "energy_meV_per_magnetic_atom": -9.1}, {"order": "parallel spins", "energy_meV_per_magnetic_atom": 0}]}, "structure": {"cell": {"a": 6.13, "b": 7.307, "c": 6.286, "alpha": 86.89, "beta": 97.17, "gamma": 101.49}, "sites": [["K", "1a", 0, 0, 0], ["Os", "1e", 0.5, 0.5, 0], ["H", "2i", 0.3692, 0.8068, 0.6025], ["Cl", "2i", 0.2026, 0.8955, 0.5595], ["Cl", "2i", 0.1542, 0.4308, 0.8033], ["Cl", "2i", 0.4181, 0.7707, 0.1121], ["Cl", "2i", 0.3528, 0.3361, 0.2939]], "relaxed_in": "r²SCAN+rVV10", "starting_structure": "a calculated one from the Alexandria database"}, "ground_state": {"method": "r²SCAN+rVV10", "program": "dft", "energy_above_hull_meV_per_atom": 12}, "notes_on_the_results": {"notes": ["By their coarse meshes of k-points, the list's energies can be several meV off.", "The crystal's relaxation moved far from the starting structure.", "The crystal's strongest bonds, judged by their lengths, formed layers before its relaxation, and now form a three-dimensional network.", "Spins are opposed in all of the Os–Os pairs at 6.13 Å and in all at 6.29 Å. The spins form alternating (−1 1 1) layers, 4.2 Å apart. With its spins parallel, the net moment is 3.00 μB per formula unit, which counts the spin outside the spheres too.", "This is the lowest state found from 13 collinear starts. The list's distances and energies, per Os, are from rougher runs with fewer k-points, on the structure relaxed from parallel spins. With the two compared states relaxed and with the full k-points, this state lies 16.5 meV per Os below parallel spins. The list leaves out further states, from −7.2 up."]}}